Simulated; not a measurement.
{"formula": "Hf2InC", "space_group": "R-3m", "property": "relaxed structure and formation energy", "method": {"name": "r²SCAN", "program": "dft", "known_error": "On alloys and other crystals with few anions or none in our tests, it missed measured formation enthalpies by 0.05 eV per atom and volumes by 1.5% on average. Its competing phases and elements may have used any of our builds. Put on one zero, their energies agreed within 0.13 meV per atom in nine of ten, but about one magnetic run in fifty ended in another state."}, "notes": ["A learned potential took the relaxation's first steps, and DFT finished it. No distortion of lower symmetry was looked for, except any that an order of spins or orbitals brings, so the crystal may be unstable against one.", "The values with spin–orbit coupling rest on a further run, with no atom moved. All the others leave it out.", "The hull is built from a list of measured and predicted phases of these elements, in the same method. Most of those were relaxed by a learned potential and then loosely by DFT, which in a few left the potential's cell as it was.", "In our tests the cohesive energies of 22 transition metals missed by 0.4 eV per atom on average, and a compound carries its elements' errors in proportion.", "The states at the Fermi level are averaged over about 0.1 eV."], "structure": {"cell": {"a": 3.314, "c": 22.169}, "sites": [["Hf", "6c", 0, 0, 0.2216], ["In", "3a", 0, 0, 0], ["C", "3b", 0, 0, 0.5]], "relaxed_in": "r²SCAN", "before_relaxation": {"source": "a calculated one from the Alexandria database", "space_group": "R-3m", "cell": {"a": 3.326, "c": 22.325}, "sites": [["Hf", "6c", 0, 0, 0.2212], ["In", "3a", 0, 0, 0], ["C", "3b", 0, 0, 0.5]]}}, "values": {"formation_energy_eV_per_atom": -0.792, "energy_above_hull_meV_per_atom": 27, "cohesive_energy_eV_per_atom": 6.48, "band_gap_eV": 0.0, "states_at_fermi_level_per_eV_per_atom": 0.23, "unenhanced_sommerfeld_coefficient_mJ_per_K2_per_mol_of_atoms": 0.54, "density_g_per_cm3": 11.43, "volume_Å3_per_atom": 17.57, "magnetic_order": "none", "formation_energy_with_spin_orbit_eV_per_atom": -0.796, "band_gap_with_spin_orbit_eV": 0.0, "states_at_fermi_level_with_spin_orbit_per_eV_per_atom": 0.23, "dimensions_of_bonding": 3, "is_polar": false, "nearest_neighbours_Å": {"Hf–C": 2.27, "Hf–In": 3.13}, "neighbours": {"Hf": "3 C at 2.27 Å, 9 Hf (3 at 3.10 and 6 at 3.31 Å) and 3 In at 3.13 Å", "In": "6 Hf at 3.13 Å and 6 In at 3.31 Å [cuboctahedron]", "C": "6 Hf at 2.27 Å [CHf₆ octahedron, angles 86 to 94°]"}, "lowest_mixture_of_other_formulas": [{"formula": "Hf5In2C3", "space_group": "R-3m", "share_of_atoms": 0.833, "formation_energy_eV_per_atom": -0.889, "structure_is_by_analogy": true}, {"formula": "HfIn", "space_group": "P4/mmm", "share_of_atoms": 0.167, "formation_energy_eV_per_atom": -0.257, "structure_is_by_analogy": true}], "energy_above_that_mixture_meV_per_atom": -8}, "measured": ["Measured on Hf2InC (211 MAX phase, P63/mmc): Sommerfeld coefficient 0.85 mJ/(K²·mol of atoms) (low-temperature heat capacity).", "Measured on Hf2InC (211 MAX phase, P63/mmc): band gap 0 eV (a metal, no gap).", "Measured on Hf2InC (P63/mmc): density 11.57 g/cm³ (theoretical density from lattice parameters)."], "notes_on_the_results": {"notes": ["Through its 3 C, Hf shares edges with 3 Hf, and corners with 9 Hf (Hf–C–Hf 94 to 180°). That count leaves out In.", "The formation energy is relative to hcp Hf, tetragonal In and graphite.", "The crystal lies 27 meV per atom above another structure of this formula, one from the Materials Project in space group P6_3/mmc. That structure has a formation energy of −0.819 eV per atom and 17.6 Å³ per atom, and is listed with 8 atoms in its primitive cell. On its own mesh of k-points, that structure's gap is zero in r²SCAN. The Materials Project or the COD lists a sample in that space group.", "No lower state came from starting with parallel spins."]}, "run_times": {"relaxation_and_ground_state": ["The learned potential PET-MAD, first guess at the structure, which DFT may not use (4 atoms): 17 s on 4 vCPUs (AMD EPYC).", "r²SCAN single point, 4 runs (4 atoms): from 7 s (578 k-points, light settings) to 11 s (121 k-points, spin-polarised) on 4 vCPUs (Intel Xeon), summing to 37 s.", "r²SCAN relaxation (4 atoms, 675 k-points, 5 steps): 19 s on 4 vCPUs (Intel Xeon).", "r²SCAN relaxation (4 atoms, 3,200 k-points, 4 steps): 10 s on 16 vCPUs (AMD EPYC).", "r²SCAN single point with band energies (4 atoms, 722 k-points, bands at 319 k-points): 30 s on 4 vCPUs (Intel Xeon).", "r²SCAN single point with density of states (4 atoms, 2,700 k-points): 25 s on 4 vCPUs (Intel Xeon).", "r²SCAN+SOC single point with density of states (4 atoms, 2,700 k-points): 25 s on 16 vCPUs (Intel Xeon).", "Together these used 18 vCPU-minutes."]}}